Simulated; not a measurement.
{"formula": "Sr2Cu3Au", "space_group": "Fmmm", "property": "electric field gradients and quadrupole couplings", "method": {"name": "r²SCAN", "program": "dft", "known_error": "These runs use's own PAW data, which differ from the ground state's."}, "notes": ["The gradients are for atoms at rest. Vzz is the tensor's principal value of largest size. A coupling is the size of eQVzz/h, for the isotope's tabulated quadrupole moment Q (Stone, IAEA, INDC(NDS)-0833, 2021). A site's number counts its element's sites in the structure's order.", "Spin–orbit coupling is left out, which can move the gradients at and beside Au. In our tests it moved some heavy elements' by next to nothing, and Bi's in Bi₂Se₃ by over half."], "values": {"sites": {"Sr1": {"Vzz_1e21_V_per_m2": -2.72, "asymmetry": 0.28, "isotope": "87Sr", "quadrupole_coupling_size_MHz": 20.0, "highest_NQR_line_MHz": 3.32}, "Sr2": {"Vzz_1e21_V_per_m2": -3.05, "asymmetry": 0.3, "isotope": "87Sr", "quadrupole_coupling_size_MHz": 22.5, "highest_NQR_line_MHz": 3.72}, "Cu1": {"Vzz_1e21_V_per_m2": 4.58, "asymmetry": 0.13, "isotope": "63Cu", "quadrupole_coupling_size_MHz": 24.4, "highest_NQR_line_MHz": 12.2}, "Cu2": {"Vzz_1e21_V_per_m2": 4.48, "asymmetry": 0.16, "isotope": "63Cu", "quadrupole_coupling_size_MHz": 23.8, "highest_NQR_line_MHz": 12.0}, "Au": {"Vzz_1e21_V_per_m2": 23.5, "asymmetry": 0.01, "Vzz_axis": "along a", "isotope": "197Au", "quadrupole_coupling_size_MHz": 310, "highest_NQR_line_MHz": 155}}}, "structure": {"cell": {"a": 8.4, "b": 8.711, "c": 15.031}, "sites": [["Sr", "8f", 0.25, 0.25, 0.25], ["Sr", "8g", 0.2486, 0, 0], ["Cu", "8i", 0, 0, 0.3395], ["Cu", "16m", 0, 0.2414, 0.4194], ["Au", "8i", 0, 0, 0.167]], "relaxed_in": "r²SCAN", "starting_structure": "a calculated one from the Alexandria database"}, "ground_state": {"method": "r²SCAN", "program": "dft", "energy_above_hull_meV_per_atom": 55, "magnetic_order": "none"}, "notes_on_the_results": {"notes": ["By Löwdin's projections in the DFT code, Au's d orbitals hold 9.72 electrons, and dxy + dx²−y² − (dxz + dyz)/2 − dz² is −0.01, with z along the axis of Vzz. These counts move charge from anions to cations, so they compare only between sites with like neighbours, and to about 0.03 electron. A positive imbalance makes Vzz more positive, but uneven p orbitals, which aren't counted, often outweigh it.", "The gradient at Au is less sure than the known error says. Those of linear gold(I) were 11 to 38% too small, and those of square-planar gold(III) up to 1.9 mm/s off, most of all where the measured one is near zero.", "At Sr1, Sr2, Cu1 and Cu2, a coarser mesh of k-points may change the gradient by up to a quarter, or by 0.04 × 10²¹ V/m² where it is small."]}, "run_times": {"this_property": ["r²SCAN single point with electric field gradients (12 atoms, 720 k-points): 51 s on 4 vCPUs (Intel Xeon).", "r²SCAN single point with electric field gradients on a coarser k-mesh as a check (12 atoms, 360 k-points): 39 s on 4 vCPUs (Intel Xeon).", "r²SCAN single point (12 atoms, 360 k-points): 31 s on 16 vCPUs (Intel Xeon).", "Together these used 14 vCPU-minutes."]}}